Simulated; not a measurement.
{"guest": "N", "face": "Al₃Sc(111)", "about": "N on the face and between the atoms under it. That bears on whether it gathers at the face of a growing film of Al3Sc, or is buried in it. The face was cut from the crystal with a = 4.09 Å, with Al and Sc outermost.", "coverage": "4 N atoms in the cell, or 4.6 on each nm². One goes under the face while the others stay on their sites.", "method": "Plane-wave PAW DFT in VASP 6.6.1, with its usual datasets at 450 eV. rev-vdW-DF2 made the structures, from the proposals of the learned potential PET-MAD. RPBE, BEEF-vdW and r²SCAN+rVV10 are single points on those, with all lengths scaled to each one's own lattice. The face is an ideal one, in a small cell with no other defect, and energies are electronic unless they say otherwise. The slab is Al54Sc18, 12.0 Å thick with its lowest 24 atoms held, in a cell of 0.87 nm² by 25.3 Å. Its k-mesh is 2×2 shifted for structures and 4×4 shifted for energies, which are extrapolated from a Gaussian smearing of 0.2 eV, and have a dipole correction. The slab's runs have no spin, and each state was tested for a magnet from one start in rev-vdW-DF2. Against rev-vdW-DF2's, lengths are +1.1% in RPBE, +0.1% in BEEF-vdW, -0.3% in r²SCAN+rVV10. A depth is measured from the surface that a ball of radius 4 Å traces as it rolls over the film's nuclei. An atom is on the face where that is negative, shallow down to 2.15 Å, and deep from there to 4.3 Å.", "search": "PET-MAD relaxed 64 layers on the lone atom's sites, and DFT 3 of them. The layer is the lowest whose atoms all stay apart and on the face. It was then lowered by 1 move of a single atom to a better site on the face. The atom that goes under is PET-MAD's most weakly bound, among those whose removal moves no other by over 0.9 Å, if there are any. PET-MAD relaxed 480 starts of that atom, on the face and under it, and found 54 minima that leave the other atoms on their sites. DFT relaxed the lowest few of each zone. A zone's state is the lowest that ended there. Any structure in which whole planes of the film had slid was set aside, even if lower, since these values are for the unfaulted film. PET-MAD then tried 96 bands between near minima, and 48 pushes of the atom. A top is the highest saddle that DFT converged on the lowest route that was found between two states, and was followed down on both sides. A route may begin at any site on the face whose depth is less than −0.8 Å, since moves along the face are taken to be easier. A lower state or route may exist, and a hop this near the face needn't have the bulk's barrier. Last, as a test, each buried state with a film atom over 0.6 Å off its clean site was shaken at random, by about 0.08 Å an atom, and relaxed again. One such shake can miss an unstable state.", "known_errors": ["Our check against measurements, mostly quoted ones, had only lone atoms in pure metals, with no halogen and only two on a lattice site. It added the interstitials' zero-point energies. For the deepest H's energy against the enthalpy of solution in the bulk, in 14 cases (H), rev-vdW-DF2 was off by a mean 0.11 eV (24% of their mean size), and by 21% in the changes between them, which met our mark. The first figure is 42% in RPBE, 52% in BEEF-vdW and 23% in r²SCAN+rVV10. For the face's state against the deepest, beside the enthalpy of segregation, in 15 cases (C, S, Si and H), rev-vdW-DF2 was off by a mean 0.29 eV (23% of their mean size), and by 56% in the changes between them, which missed our mark. The first figure is 25% in RPBE, 25% in BEEF-vdW and 30% in r²SCAN+rVV10. Those on a lattice site were off by 0.70 eV (50%) and 0.75 eV (79%), against measurements that we had marked beforehand as weak.", "For the barriers against measured ones, most of which are of diffusion in the bulk and were set beside the inner hop's, in 15 cases (C, H, N and O), rev-vdW-DF2 was off by a mean 0.24 eV (18% of their mean size), and by 34% in the changes between them, which missed our mark. The first figure is 17% in RPBE, 19% in BEEF-vdW and 19% in r²SCAN+rVV10.", "In random samples, the differences between a case's states and tops moved by a mean 0.01 eV (1% of their mean size) and at most 0.10 eV, in 174 cases, with two more k-points each way in rev-vdW-DF2. Lone atoms' formation energies then moved by a mean 0.01 eV (1% of their mean size) and at most 0.14 eV, in 171 cases. The Bader charges' grid wasn't tested.", "Our DFT code, a second code with its own datasets, differed on the energies between states and tops by a mean 0.02 eV (1% of their mean size) and at most 0.14 eV, in 122 cases, and in r²SCAN+rVV10 by a mean 0.02 eV (1% of their mean size) and at most 0.15 eV, in 122 cases. It didn't repeat the formation energies.", "On lattice sites, a larger slab moved those differences in rev-vdW-DF2 by a mean 0.11 eV (13% of their mean size) and at most 0.53 eV, in 18 cases, and the formation energies by a mean 0.09 eV (5% of their mean size) and at most 0.59 eV, in 20 cases.", "Between the atoms, a larger slab moved those differences in rev-vdW-DF2 by a mean 0.08 eV (4% of their mean size) and at most 0.37 eV, in 9 cases, and the formation energies by a mean 0.05 eV (4% of their mean size) and at most 0.20 eV, in 9 cases.", "With three times the starts, on the same potential, 1 of 119 states and 1 of 15 tops were new or over 0.05 eV lower."], "states": {"on the face": {"mean_formation_energy_eV": {"from": "NH3 less 3/2 H2, in the gas", "rev-vdW-DF2": -0.68, "RPBE": -0.22, "BEEF-vdW": -0.54, "r²SCAN+rVV10": -0.66, "range": "0.46 eV, 88% of their mean size", "signs": "agree"}, "in_rev-vdW-DF2": {"depth_Å": -0.4, "height_over_the_clean_face's_outermost_atoms_Å": -0.04, "nearest_neighbours_Å": {"Al": [1.84, 1.84, 1.89], "Sc": [2.38]}, "nearest_other_guest_Å": 3.12, "bader_charge_e": -2.3, "largest_move_of_a_film_atom_Å": 0.65, "strain_energy_of_the_film_without_its_guests_on_the_structures_mesh_eV": 1.23, "wavenumbers_cm-1": "238 526 690", "it_and_its_neighbours_Å": "N 0.00 0.00 -0.04; Al 1.13 1.45 -0.10; Al -1.82 -0.28 -0.13; Al 1.04 -1.54 0.31; Sc 0.10 -0.16 -2.41; N -2.25 4.18 0.82; N -4.91 2.63 0.05; N 0.06 -2.98 0.87"}}, "shallow": {"energy_over_that_on_the_face_eV": {"rev-vdW-DF2": 0.1, "RPBE": 0.16, "BEEF-vdW": 0.15, "r²SCAN+rVV10": 0.11, "range": "0.06 eV, 46% of their mean size", "signs": "agree"}, "in_rev-vdW-DF2": {"depth_Å": 1.21, "height_over_the_clean_face's_outermost_atoms_Å": -1.55, "nearest_neighbours_Å": {"Al": [1.92, 1.94, 2.0], "Sc": [2.14, 2.15]}, "nearest_other_guest_Å": 2.93, "bader_charge_e": -2.3, "largest_move_of_a_film_atom_Å": 0.97, "strain_energy_of_the_film_without_its_guests_on_the_structures_mesh_eV": 1.21, "wavenumbers_cm-1": "483 504 521", "it_and_its_neighbours_Å": "N 0.00 0.00 -1.55; Al 0.75 -1.40 -2.63; Al 0.63 1.56 -2.52; Al -0.87 -1.23 -0.23; Sc -1.85 0.12 -2.62; Sc 1.62 0.22 -0.15; N 0.78 1.64 0.95; N -1.99 0.00 0.60; N -1.83 3.18 0.93"}}, "deep": {"energy_over_that_on_the_face_eV": {"rev-vdW-DF2": 0.47, "RPBE": 0.6, "BEEF-vdW": 0.65, "r²SCAN+rVV10": 0.62, "range": "0.18 eV, 31% of their mean size", "signs": "agree"}, "in_rev-vdW-DF2": {"depth_Å": 3.61, "height_over_the_clean_face's_outermost_atoms_Å": -3.71, "nearest_neighbours_Å": {"Al": [2.03, 2.03, 2.04, 2.05], "Sc": [2.16, 2.18]}, "nearest_other_guest_Å": 4.91, "bader_charge_e": -2.53, "largest_move_of_a_film_atom_Å": 0.72, "strain_energy_of_the_film_without_its_guests_on_the_structures_mesh_eV": 1.14, "wavenumbers_cm-1": "402 415 501", "it_and_its_neighbours_Å": "N 0.00 0.00 -3.71; Al 1.62 -0.07 -2.49; Al 0.81 1.41 -4.91; Al -0.85 -1.45 -2.57; Al -1.67 -0.02 -4.90; Sc -0.91 1.47 -2.41; Sc 0.88 -1.52 -4.99; N 1.75 -2.81 0.86; N -0.91 -4.36 0.07; N -0.92 -1.29 0.93"}}}, "barriers": {"rates": "By transition-state theory for one atom, at kT/h over the highest in free energy of the top and the two states, with no tunnelling or count of equivalent paths. Only that atom vibrates, harmonically and as in rev-vdW-DF2, with modes under 50 cm⁻¹ raised to that. At a top it has the two modes across its own motion.", "°C": [200, 300, 400], "from the face to the shallow state": {"route": "PET-MAD's route has 2 saddles, of which DFT tried the highest 2. DFT tried the tops of 3 routes.", "inward": {"barrier_eV": {"rev-vdW-DF2": 0.82, "RPBE": 0.82, "BEEF-vdW": 0.85, "r²SCAN+rVV10": 0.97, "range": "0.15 eV, 17% of their mean size"}, "rev-vdW-DF2_zero_point_change_to_the_top_eV": -0.02, "rev-vdW-DF2_prefactor_at_300_°C_per_s": "5.7e+12", "log10_rate_constant_per_s": {"rev-vdW-DF2": [4.2, 5.7, 6.8], "RPBE": [4.2, 5.7, 6.8], "BEEF-vdW": [3.9, 5.5, 6.6], "r²SCAN+rVV10": [2.6, 4.4, 5.6], "range": [1.6, 1.3, 1.2]}}, "outward": {"barrier_eV": {"rev-vdW-DF2": 0.72, "RPBE": 0.66, "BEEF-vdW": 0.7, "r²SCAN+rVV10": 0.86, "range": "0.20 eV, 27% of their mean size"}, "rev-vdW-DF2_zero_point_change_to_the_top_eV": -0.02, "rev-vdW-DF2_prefactor_at_300_°C_per_s": "7.8e+12", "log10_rate_constant_per_s": {"rev-vdW-DF2": [5.4, 6.7, 7.7], "RPBE": [6.0, 7.3, 8.1], "BEEF-vdW": [5.6, 6.9, 7.8], "r²SCAN+rVV10": [3.9, 5.5, 6.6], "range": [2.1, 1.8, 1.5]}}, "top_in_rev-vdW-DF2": {"depth_Å": 0.8, "height_over_the_clean_face's_outermost_atoms_Å": -1.15, "nearest_neighbours_Å": {"Al": [1.87, 1.88], "Sc": [2.07, 2.23]}, "nearest_other_guest_Å": 2.94, "bader_charge_e": -2.13, "largest_move_of_a_film_atom_Å": 1.12, "strain_energy_of_the_film_without_its_guests_on_the_structures_mesh_eV": 1.53, "wavenumbers_cm-1": "493 634", "it_and_its_neighbours_Å": "N 0.00 0.00 -1.15; Al 0.00 -1.36 0.14; Al -1.08 0.36 -2.64; Sc -0.02 1.82 -0.17; Sc 1.44 -1.11 -2.45; N 4.32 0.37 1.01; N 1.71 -1.32 0.84; N 1.60 1.86 0.99"}, "minima_on_its_two_sides_in_rev-vdW-DF2": {"outer": {"is": "on the face", "depth_Å": -0.09, "eV_against_the_top_on_the_structures_mesh": -0.73}, "inner": {"is": "shallow", "depth_Å": 1.22, "eV_against_the_top_on_the_structures_mesh": -0.71}}}, "from the shallow state to the deep state": {"route": "PET-MAD's route has 8 saddles, of which DFT tried the highest 4. DFT tried the tops of 2 routes.", "inward": {"barrier_eV": {"rev-vdW-DF2": 1.41, "RPBE": 1.4, "BEEF-vdW": 1.5, "r²SCAN+rVV10": 1.63, "range": "0.23 eV, 15% of their mean size"}, "rev-vdW-DF2_zero_point_change_to_the_top_eV": -0.03, "rev-vdW-DF2_prefactor_at_300_°C_per_s": "9.5e+12", "log10_rate_constant_per_s": {"rev-vdW-DF2": [-1.8, 0.8, 2.6], "RPBE": [-1.7, 0.9, 2.7], "BEEF-vdW": [-2.7, 0.0, 2.0], "r²SCAN+rVV10": [-4.2, -1.1, 1.0], "range": [2.5, 2.0, 1.7]}}, "outward": {"barrier_eV": {"rev-vdW-DF2": 1.05, "RPBE": 0.96, "BEEF-vdW": 0.99, "r²SCAN+rVV10": 1.13, "range": "0.17 eV, 16% of their mean size"}, "rev-vdW-DF2_zero_point_change_to_the_top_eV": -0.02, "rev-vdW-DF2_prefactor_at_300_°C_per_s": "7.6e+12", "log10_rate_constant_per_s": {"rev-vdW-DF2": [1.9, 3.8, 5.2], "RPBE": [2.8, 4.6, 5.8], "BEEF-vdW": [2.4, 4.3, 5.6], "r²SCAN+rVV10": [1.0, 3.1, 4.6], "range": [1.8, 1.5, 1.2]}}, "top_in_rev-vdW-DF2": {"depth_Å": 3.56, "height_over_the_clean_face's_outermost_atoms_Å": -3.71, "nearest_neighbours_Å": {"Al": [1.83, 1.83], "Sc": [2.13, 2.24]}, "nearest_other_guest_Å": 5.24, "bader_charge_e": -2.18, "largest_move_of_a_film_atom_Å": 0.75, "strain_energy_of_the_film_without_its_guests_on_the_structures_mesh_eV": 1.47, "wavenumbers_cm-1": "321 727", "it_and_its_neighbours_Å": "N 0.00 0.00 -3.71; Al 0.75 -0.62 -2.16; Al -0.22 1.18 -5.10; Sc -0.21 -1.78 -4.87; Sc -1.71 0.94 -2.61; N 0.87 -3.25 0.95; N 3.23 3.85 0.15; N -1.77 -1.71 0.91"}, "minima_on_its_two_sides_in_rev-vdW-DF2": {"outer": {"is": "deep", "depth_Å": 3.7, "eV_against_the_top_on_the_structures_mesh": -0.21}, "inner": {"is": "deep", "depth_Å": 3.6, "eV_against_the_top_on_the_structures_mesh": -0.98}}}}, "run_times": ["rev-vdW-DF2 single points on a crystal at several volumes in VASP (4 atoms): 396 s on 16 vCPUs (AMD EPYC).", "RPBE single points on a crystal at several volumes in VASP (4 atoms): 30 s on 16 vCPUs (AMD EPYC).", "BEEF-vdW single points on a crystal at several volumes in VASP (4 atoms): 408 s on 16 vCPUs (AMD EPYC).", "r²SCAN+rVV10 single points on a crystal at several volumes in VASP (4 atoms): 170 s on 16 vCPUs (AMD EPYC).", "a search with the learned potential PET-MAD, 11 runs (72 to 76 atoms): 21 to 4,403 s each on 16 vCPUs (AMD EPYC, Intel Xeon).", "rev-vdW-DF2 relaxation of a slab in VASP, with the learned potential PET-MAD choosing the steps, 23 runs (72 to 76 atoms): 256 to 1,125 s each on 16 vCPUs (AMD EPYC, Intel Xeon).", "rev-vdW-DF2 single point on a slab in VASP, with Bader's charges by critic2, 8 runs (72 to 76 atoms): 544 to 829 s each on 16 vCPUs (AMD EPYC, Intel Xeon).", "RPBE, BEEF-vdW and r²SCAN+rVV10 single points on a slab in VASP, 6 runs (72 to 76 atoms): 2,941 to 6,056 s each on 16 vCPUs (AMD EPYC, Intel Xeon).", "rev-vdW-DF2 test for spin in VASP (72 atoms): 769 s on 16 vCPUs (AMD EPYC).", "rev-vdW-DF2 test for spin, force constants of a guest, and single point without it in VASP, 5 runs (76 atoms): 1,013 to 1,740 s each on 16 vCPUs (AMD EPYC, Intel Xeon).", "rev-vdW-DF2 search for a saddle in VASP, with the learned potential PET-MAD choosing the steps, 12 runs (76 atoms): 549 to 2,599 s each on 16 vCPUs (AMD EPYC, Intel Xeon).", "rev-vdW-DF2 band between two minima in VASP, with the learned potential PET-MAD choosing the steps, 2 runs (76 atoms): 2,255 to 2,426 s each on 32 vCPUs (AMD EPYC).", "rev-vdW-DF2 relaxations from a saddle's two sides in VASP, with the learned potential PET-MAD choosing the steps, 3 runs (76 atoms): 1,008 to 1,646 s each on 16 vCPUs (AMD EPYC, Intel Xeon).", "rev-vdW-DF2 relaxation of a molecule, and its single points in four functionals, in VASP, 2 runs (2 to 4 atoms): 132 to 197 s each on 16 vCPUs (AMD EPYC, Intel Xeon)."]}